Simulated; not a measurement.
{"formula": "MoSeS", "space_group": "P6_3mc", "property": "dielectric response", "method": {"name": "r²SCAN perturbation theory for the field, and r²SCAN+rVV10 finite displacements for the vibrations, at 0 K", "program": "dft"}, "notes": ["In our tests on crystals that have gaps under 1.5 eV and no Pb or Bi, the electronic permittivity was up to 40% off.", "The indices and the reflectance, at normal incidence, hold well below the gap and above the vibrations, and the polarisability is by Clausius and Mossotti's relation. A single permittivity is a mean over directions, and the single index and the reflectance follow from the mean electronic permittivity. The principal indices are listed lowest first, and the birefringence is their spread.", "Tensors have x along a and y in the plane of a and b, and a Born tensor is that of the atom at its site's listed position, with a row for each direction of the field.", "The listed frequencies are harmonic, at Γ and transverse, with each degenerate set given once. Stability away from Γ wasn't calculated.", "The static permittivity is for a cell that keeps its shape, so it leaves out any part from a piezoelectric strain."], "caution": "The crystal's structure or ground state is in some doubt; see the notes after the results.", "values": {"static_permittivity": 12.7, "electronic_permittivity": 12.4, "ionic_permittivity": 0.24, "refractive_index": 3.53, "principal_refractive_indices": [2.522, 3.935, 3.935], "birefringence": 1.414, "reflectance_below_the_gap": 0.312, "electronic_polarisability_Å3_per_formula_unit": 10.9, "static_permittivity_tensor": [[15.8, 0, 0], [0, 15.8, 0], [0, 0, 6.41]], "electronic_permittivity_tensor": [[15.5, 0, 0], [0, 15.5, 0], [0, 0, 6.36]], "born_charges_e": [{"site": "Mo", "mean": -1.06, "tensor": [[-1.28, 0, 0], [0, -1.28, 0], [0, 0, -0.63]]}, {"site": "Se", "mean": 0.77, "tensor": [[0.91, 0, 0], [0, 0.91, 0], [0, 0, 0.5]]}, {"site": "S", "mean": 0.29, "tensor": [[0.37, 0, 0], [0, 0.37, 0], [0, 0, 0.13]]}], "infrared_active_frequencies_cm-1": [208, 297, 353, 441], "permittivity_that_each_adds": [0.12, 0.01, 0.1, 0.01], "other_optical_frequencies_cm-1": [28, 50, 207, 294, 353, 442], "highest_polar_longitudinal_frequency_cm-1": 442}, "measured": ["Measured on MoSSe (P3m1): highest zone-centre phonon 442 cm⁻¹ (film, 1 layer, 10 K, Raman)."], "structure": {"cell": {"a": 3.238, "c": 12.733}, "sites": [["Mo", "2b", "1/3", "2/3", 0], ["Se", "2b", "1/3", "2/3", 0.367], ["S", "2b", "1/3", "2/3", 0.6195]], "relaxed_in": "r²SCAN+rVV10", "starting_structure": "a calculated one from the Open Quantum Materials Database"}, "ground_state": {"method": "r²SCAN+rVV10", "program": "dft", "energy_above_hull_meV_per_atom": 6, "magnetic_order": "none"}, "notes_on_the_results": {"notes": ["Of the 0.24 that the ions add to the mean permittivity, 0.12 comes from the vibration at 208 cm⁻¹ (kinetic energy 58% Se, 27% S and 15% Mo) and 0.10 from that at 353 cm⁻¹ (57% S and 38% Mo). The polar vibrations' mean frequency, weighted by what each adds and taken over inverse squares, is 254 cm⁻¹.", "The lowest optical vibration's kinetic energy is 46% Mo, 39% Se and 15% S, and the highest one's 66% S and 33% Mo.", "The remaining notes are on the crystal's structure and ground state.", "At its size, the gap in r²SCAN+rVV10 is typically 20 to 40% too narrow, by our tests, and can be under half the real one."], "on_the_method": {"known_error": "In our tests against measurements, in r²SCAN, electronic permittivities over 5, in transition metals' compounds, were typically 16% too high (12 crystals), and static ones under 20 in those compounds were 13% off (10, mostly measured at room temperature)."}}, "run_times": {"this_property": ["r²SCAN+rVV10 finite-difference Γ-point phonons with their ground state (6 atoms, 243 k-points): 18 s on 16 vCPUs (AMD EPYC).", "r²SCAN DFPT permittivity and Born charges with their ground state (6 atoms, 243 k-points, further k-points of its own for the field's response): 13 s on 4 vCPUs (AMD EPYC).", "Together these used 5.7 vCPU-minutes."]}}